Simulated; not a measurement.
{"property": "core-level binding energies and their shifts (XPS)", "surface": "bare W(110)", "species": "GaMe3 (trimethylgallium), after a reaction on the surface. It is split into CH3Ga (bonded to the surface's W) and 2 × CH3 (bonded to the surface's W). Within the adsorbate 2 Ga–C bonds opened.", "structure_from": "r²SCAN+rVV10 in our DFT code relaxed it, after a search with a learned potential. That search was for the whole adsorbate and met this product on the way, so other products may lie lower, and the barrier to it wasn't calculated. In that functional it lies at -4.18 eV from the clean slab and the free adsorbate.", "series": ["Core levels of the products of the adsorption of compounds of Ga on bare W(110), changing the ligands", "Core levels of the products of the adsorption of the compounds MMe3 on bare W(110), changing the central atom M", "Core levels of the products of the adsorption of GaMe3 on the close-packed faces of bare metals, changing the metal", "Core levels of the products of the adsorption of GaMe3 on the metals, nitrides and oxides that meet in selective deposition, changing the surface"], "slab": "The slab was cut from the bulk crystal, with 4 atomic layers. The lowest 2 are held at the bulk's places. Here its cell has 64 W, Ga, 3 C and 9 H in all, on 1.13 nm², which makes 0.88 of the added species per nm².", "definition": "A binding energy is the energy that takes one electron out of that atom's core shell, with the other electrons relaxed and the nuclei held, as in the main line of an X-ray photoelectron spectrum (XPS). It counts from the Fermi level. For a shift from a gas, the clean face's work function is added. A shift is this line less the other, so that a positive one is a higher binding energy. Its initial-state part is the change in the depth of the shell's Kohn–Sham level without a hole, and its final-state part is the rest, which is negative where the hole is better screened. Satellites, multiplets and vibrations are left out.", "method": "Plane-wave PAW DFT in VASP 6.6.1, in r²SCAN, RPBE and PBEsol, all on that one structure, with a cutoff of 450 eV, real-space projectors, Gaussian smearing of 0.15 eV, a Γ-centred 3×3 mesh, and the Coulomb kernel cut off across the vacuum. The PAW files are W_sv_GW, Ga_d, C and H. Each energy is the difference of two self-consistent total energies, with and without the hole (ΔSCF). The hole is spherical and has no spin, and the rest of the core is frozen. The runs have no spin. The electron goes to the Fermi level. Our own classical correction, for a charge and its mirror image with the calculated dipole, takes out the repulsion of the hole's periodic images. Charges are Bader's, from critic2, and count the hole's own. They're only a rough guide to a shift, since a hole makes its atom's basin swell, and the border between two atoms of one element moves easily. So a species' gain of Bader electrons overstates what the hole draws from the slab, most of all where its atom is bonded to the surface. A bond here is a distance within about 0.4 Å of the sum of two covalent radii.", "scale": "The calculation gives only differences, so each functional is made to match one measured line of each element, which no shift depends on: Ga 2p3/2 at 1116.4 eV from the Fermi level in gallium (as given by the X-Ray Data Booklet); C 1s at 290.84 eV in CH4 gas (as given by Wang and Chong, 2025); W 4f7/2 at 31.4 eV from the Fermi level in tungsten (as given by the X-Ray Data Booklet).", "known_errors": "Our lab check was on faces of metals, clean and with atoms or small molecules. r²SCAN missed 19 measured shifts of the substrate's own top atoms by 0.07 eV on average, or 20% of their mean size (RPBE by 0.06 eV and PBEsol by 0.06 eV), and by 0.1 at most, and had the right sign in 15 of the 15 of 0.2 eV or more. It missed 34 binding energies by 0.20 eV on average, or 0.05% (RPBE by 0.26 eV and PBEsol by 0.27 eV), and by 0.7 at most. In a change of those from one species or surface to another it missed by 0.29 eV, or 23% of the changes' mean size. That met our own marks. It had no case like this one, with such a species on this sort of substrate, so these values' errors may be larger. The scale of Ga is set in a metallic crystal, and carries over to other materials less well. On such scales r²SCAN's binding energies of gases were off from measurements by -0.1 to +0.1 eV for Sn, -1.2 to -0.3 eV for Ti, -1.1 to -0.3 eV for Cr, +0.3 to +0.4 eV for Fe and +0.2 to +0.9 eV for Co (at most 0.3%), and no other element was tested. A distance between such a line and another element's has that error too, and shifts between like compounds should be surer. On the molecules by which we chose the PAW files, r²SCAN's shifts differed on average from those of all-electron PySCF, whose whole core relaxes, by 0.04 eV for Ga (2%; 4 molecules; 0.29 eV in the final-state part alone), 0.05 eV for C (1%; 10 molecules; 0.03 eV in the final-state part alone) and 0.07 eV for W (1%; 4 molecules; 0.03 eV in the final-state part alone). In tests on Al, Cu or Ru, a line moved by 0.02 eV on average and 0.07 at most with the holes twice as far apart, at the same coverage (6 holes, in PBEsol); by 0.01 eV on average and 0.02 at most with a finer k-mesh (6 holes, in PBEsol); by 0.04 eV on average and 0.14 at most with a cutoff of 600 eV and exact projectors (6 holes, in r²SCAN). At the top of a tall species the holes' distance moved one by 0.11 eV. No thicker slab of a metal was tested. No shift of a surface species from a free molecule was checked against measurements, and such a one also has the error of the face's vacuum level. The lines are for this coverage, and include the field of the species in the other cells. In three PBEsol tests outside metals, a quarter of the coverage moved a line by 0.14 to 0.37 eV, or 14 to 27% of the species' change to the vacuum level. A line also depends on its structure: bonds 0.02 Å shorter moved one molecule's Hf 4f by 0.22 eV.", "substrate": {"about": "Its own lines are of a hole in a supercell of 64 atoms of the bulk crystal, at the slab's calculated lattice. The scales' crystals have lattices of their own, so even a pure metal's line can differ a little from the one that sets its scale.", "binding_energy_eV": {"W 4f7/2": {"r²SCAN": 31.39, "RPBE": 31.39, "PBEsol": 31.39}}, "clean_face's_work_function_eV": {"r²SCAN": 4.92, "RPBE": 4.68, "PBEsol": 4.92}, "work_function_with_the_species_in_r²SCAN_eV": 4.21}, "lines": [{"line": "Ga 2p3/2", "atom": "Ga1", "which_is": "Ga in CH3Ga, bonded to C, and to 4 W of the surface", "atoms_like_it_with_itself": 1, "bond_lengths_ang": {"C": [1.96], "surface W": [2.57, 2.64, 2.84, 3.06]}, "height_over_the_clean_face's_outermost_heavy_atom_ang": 2.0, "binding_energy_eV": {"r²SCAN": 1115.75, "RPBE": 1115.81, "PBEsol": 1115.82}, "shifts": [{"from": "free GaMe3's Ga bonded to 3 C", "eV": {"r²SCAN": -2.49, "RPBE": -2.52, "PBEsol": -2.34}, "initial-state_part_in_r²SCAN_eV": 1.08, "final-state_part_in_r²SCAN_eV": -3.57}], "in_r²SCAN": {"bader_charge_without_and_with_the_hole_e": [0.26, 0.02], "species'_gain_of_bader_electrons_with_the_hole": 1.21, "correction_for_the_hole's_images_already_included_eV": 0.0}}, {"line": "C 1s", "atom": "C2", "which_is": "C in CH3, bonded to 3 H, and to 3 W of the surface", "atoms_like_it_with_itself": 2, "bond_lengths_ang": {"H": [1.11, 1.12, 1.12], "surface W": [2.24, 2.43, 2.46]}, "height_over_the_clean_face's_outermost_heavy_atom_ang": 1.7, "binding_energy_eV": {"r²SCAN": 284.37, "RPBE": 284.43, "PBEsol": 284.49}, "shifts": [{"from": "free GaMe3's C bonded to 3 H and Ga", "eV": {"r²SCAN": -0.29, "RPBE": -0.44, "PBEsol": -0.27}, "initial-state_part_in_r²SCAN_eV": 2.77, "final-state_part_in_r²SCAN_eV": -3.06}], "in_r²SCAN": {"bader_charge_without_and_with_the_hole_e": [-0.62, -1.32], "species'_gain_of_bader_electrons_with_the_hole": 0.67, "range_of_the_like_atoms'_initial-state_shifts_from_this_one_eV": [0.0, 0.08], "correction_for_the_hole's_images_already_included_eV": 0.0}}, {"line": "C 1s", "atom": "C3", "which_is": "C in CH3Ga, bonded to 3 H and Ga", "atoms_like_it_with_itself": 1, "bond_lengths_ang": {"H": [1.09, 1.09, 1.09], "Ga": [1.96]}, "height_over_the_clean_face's_outermost_heavy_atom_ang": 3.9, "binding_energy_eV": {"r²SCAN": 283.58, "RPBE": 283.71, "PBEsol": 283.72}, "shifts": [{"from": "free GaMe3's C bonded to 3 H and Ga", "eV": {"r²SCAN": -1.08, "RPBE": -1.17, "PBEsol": -1.04}, "initial-state_part_in_r²SCAN_eV": 1.14, "final-state_part_in_r²SCAN_eV": -2.22}], "in_r²SCAN": {"bader_charge_without_and_with_the_hole_e": [-0.42, -1.2], "species'_gain_of_bader_electrons_with_the_hole": 0.84, "correction_for_the_hole's_images_already_included_eV": -0.13}}, {"line": "W 4f7/2", "atom": "W4", "which_is": "surface W bonded to H and 10 W, and to C and Ga of the species", "atoms_like_it_with_itself": 1, "bond_lengths_ang": {"H": [2.22], "W": "2.72 to 3.20", "species C": [2.46], "species Ga": [3.06]}, "height_over_the_clean_face's_outermost_heavy_atom_ang": 0.1, "binding_energy_eV": {"r²SCAN": 31.34, "RPBE": 31.34, "PBEsol": 31.35}, "shifts": [{"from": "the substrate's own line", "eV": {"r²SCAN": -0.05, "RPBE": -0.05, "PBEsol": -0.04}, "initial-state_part_in_r²SCAN_eV": 0.12, "final-state_part_in_r²SCAN_eV": -0.17}], "in_r²SCAN": {"bader_charge_without_and_with_the_hole_e": [0.19, -0.4], "correction_for_the_hole's_images_already_included_eV": 0.0}}, {"line": "W 4f7/2", "atom": "W5", "which_is": "surface W bonded to H and 10 W, and to C of the species", "atoms_like_it_with_itself": 3, "bond_lengths_ang": {"H": [2.22], "W": "2.70 to 3.16", "species C": [2.43]}, "height_over_the_clean_face's_outermost_heavy_atom_ang": 0.0, "binding_energy_eV": {"r²SCAN": 31.25, "RPBE": 31.25, "PBEsol": 31.26}, "shifts": [{"from": "the substrate's own line", "eV": {"r²SCAN": -0.14, "RPBE": -0.14, "PBEsol": -0.13}, "initial-state_part_in_r²SCAN_eV": 0.03, "final-state_part_in_r²SCAN_eV": -0.17}], "in_r²SCAN": {"bader_charge_without_and_with_the_hole_e": [0.12, -0.45], "correction_for_the_hole's_images_already_included_eV": 0.0}}, {"line": "W 4f7/2", "atom": "W6", "which_is": "surface W bonded to 10 W, and to C of the species", "atoms_like_it_with_itself": 2, "bond_lengths_ang": {"W": "2.68 to 3.18", "species C": [2.27]}, "height_over_the_clean_face's_outermost_heavy_atom_ang": 0.0, "binding_energy_eV": {"r²SCAN": 31.2, "RPBE": 31.21, "PBEsol": 31.22}, "shifts": [{"from": "the substrate's own line", "eV": {"r²SCAN": -0.19, "RPBE": -0.18, "PBEsol": -0.17}, "initial-state_part_in_r²SCAN_eV": -0.09, "final-state_part_in_r²SCAN_eV": -0.1}], "in_r²SCAN": {"bader_charge_without_and_with_the_hole_e": [0.21, -0.38], "correction_for_the_hole's_images_already_included_eV": 0.0}}, {"line": "W 4f7/2", "atom": "W7", "which_is": "surface W bonded to 10 W, and to Ga of the species", "atoms_like_it_with_itself": 3, "bond_lengths_ang": {"W": "2.68 to 3.27", "species Ga": [2.57]}, "height_over_the_clean_face's_outermost_heavy_atom_ang": 0.0, "binding_energy_eV": {"r²SCAN": 31.01, "RPBE": 31.02, "PBEsol": 31.04}, "shifts": [{"from": "the substrate's own line", "eV": {"r²SCAN": -0.39, "RPBE": -0.37, "PBEsol": -0.35}, "initial-state_part_in_r²SCAN_eV": -0.25, "final-state_part_in_r²SCAN_eV": -0.14}], "in_r²SCAN": {"bader_charge_without_and_with_the_hole_e": [-0.07, -0.7], "range_of_the_like_atoms'_initial-state_shifts_from_this_one_eV": [-0.03, 0.2], "correction_for_the_hole's_images_already_included_eV": 0.0}}], "agreement_of_the_functionals": {"shifts_whose_sign_they_agree_on": 6, "shifts_whose_sign_they_disagree_on": 0, "other_shifts_within_0.1_eV_of_zero_in_one_or_more": 1, "their_mean_span": "0.08 eV, or 12% of the shifts' mean size"}, "clean_face's_top_atoms'_binding_energies_in_r²SCAN_eV": ["W bonded to 10 W, 0.0 Å deep: 31.16", "W bonded to 14 W, 2.2 Å deep: 31.40"], "structure": {"about": "In Å, with z along the outward normal. The atoms with lines are numbered, and the rest of the species and the slab's nearest atoms follow.", "cell_ang": [[10.951, 0.0, 0.0], [-3.65, 10.325, 0.0], [0.0, 0.0, 22.0]], "atoms": ["Ga1 0.00 0.00 0.00", "C2 1.70 -3.23 -0.27", "C3 -0.05 -0.31 1.93", "W4 1.90 -1.42 -1.93", "W5 0.14 -4.00 -1.96", "W6 3.76 1.16 -2.00", "W7 1.08 1.17 -2.01", "C 4.99 0.29 -0.30", "H 5.96 0.69 0.11", "H 4.95 -0.76 0.11", "H 4.19 0.85 0.25", "H -0.04 -1.38 2.15", "H -0.96 0.12 2.34", "H 0.81 0.16 2.41", "H 0.73 -3.61 0.14", "H 2.49 -3.81 0.26", "H 1.77 -2.19 0.15", "W 4.71 -1.42 -1.98", "W 6.53 1.13 -1.97", "W 2.89 -4.02 -2.00", "W -0.85 -1.47 -2.03", "W 2.87 -0.14 -4.17", "W 1.96 2.45 -4.20", "W 4.70 2.43 -4.17", "W 1.04 -2.73 -4.16", "W 0.13 -0.14 -4.18", "W 2.87 3.72 -2.04", "W -2.58 -4.00 -2.02", "W -0.79 -5.31 -4.18", "W 0.11 3.73 -2.02", "W 1.04 -6.62 -2.02", "W -1.71 1.13 -1.96", "W 5.60 -0.14 -4.17", "W 1.95 -5.30 -4.17", "W -0.78 2.44 -4.18", "W -1.70 -2.74 -4.19", "W -1.70 -6.57 -2.02", "W 3.77 -2.72 -4.17", "W -3.50 -1.46 -2.02"]}, "run_times": ["the ground state of a slab in VASP, in PBEsol and then RPBE and then r²SCAN (77 atoms): 8,958 s on 16 vCPUs (AMD EPYC).", "a core hole of a slab in VASP, in PBEsol and then RPBE and then r²SCAN, 7 runs (77 atoms): 5,549 to 10,091 s each on 16 vCPUs (AMD EPYC)."]}